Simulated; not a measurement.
{"formula": "TiTaPt2", "space_group": "P4/mmm", "property": "relaxed structure and formation energy", "method": {"name": "r²SCAN", "program": "dft", "known_error": "On alloys and other crystals with few anions or none in our tests, it missed measured formation enthalpies by 0.05 eV per atom and volumes by 1.5% on average. Its competing phases and elements may have used any of our builds. Put on one zero, their energies agreed within 0.13 meV per atom in nine of ten, but about one magnetic run in fifty ended in another state."}, "notes": ["A learned potential took the relaxation's first steps, and DFT finished it. No distortion of lower symmetry was looked for, except any that an order of spins or orbitals brings, so the crystal may be unstable against one.", "The values with spin–orbit coupling rest on a further run, with no atom moved and the spins started along c. All the others leave it out.", "The hull is built from a list of measured and predicted phases of these elements, in the same method. Most of those were relaxed by a learned potential and then loosely by DFT, which in a few left the potential's cell as it was.", "In our tests the cohesive energies of 22 transition metals missed by 0.4 eV per atom on average, and a compound carries its elements' errors in proportion.", "The states at the Fermi level are averaged over about 0.1 eV.", "The formation energy is relative to ω-Ti (lower in r²SCAN than its usual form), bcc Ta and fcc Pt.", "Our list of phases has no other structure of this formula, so none was compared."], "caution": "Some of these results are doubtful; see the notes after them.", "structure": {"cell": {"a": 3.951, "c": 4.016}, "sites": [["Ti", "1a", 0, 0, 0], ["Ta", "1c", 0.5, 0.5, 0], ["Pt", "2e", 0, 0.5, 0.5]], "relaxed_in": "r²SCAN", "before_relaxation": {"source": "a calculated one from the Alexandria database", "space_group": "P4/mmm", "cell": {"a": 3.97, "c": 4.049}, "sites": [["Ti", "1a", 0, 0, 0], ["Ta", "1c", 0.5, 0.5, 0], ["Pt", "2e", 0, 0.5, 0.5]]}}, "values": {"formation_energy_eV_per_atom": -0.8, "energy_above_hull_meV_per_atom": 48, "cohesive_energy_eV_per_atom": 6.8, "band_gap_eV": 0.0, "states_at_fermi_level_per_eV_per_atom": 0.69, "unenhanced_sommerfeld_coefficient_mJ_per_K2_per_mol_of_atoms": 1.63, "density_g_per_cm3": 16.4, "volume_Å3_per_atom": 15.67, "magnetic_order": "antiferromagnetic", "kind_of_order_is_decided_in_this_method": false, "net_moment_μB_per_formula_unit": 0.0, "formation_energy_with_spin_orbit_eV_per_atom": -0.799, "band_gap_with_spin_orbit_eV": 0.0, "states_at_fermi_level_with_spin_orbit_per_eV_per_atom": 0.69, "dimensions_of_bonding": 3, "is_polar": false, "nearest_neighbours_Å": {"Pt–Pt": 2.79, "Ti–Ta": 2.79}, "neighbours": {"Ti": "4 Ta at 2.79 Å and 8 Pt at 2.82 Å [cuboctahedron]", "Ta": "4 Ti at 2.79 Å and 8 Pt at 2.82 Å [cuboctahedron]", "Pt": "4 Pt at 2.79 Å, 4 Ti at 2.82 Å and 4 Ta at 2.82 Å [cuboctahedron]"}, "shortest_distances_of_other_pairs_Å": {"Ti–Ti": 3.95, "Ta–Ta": 3.95}, "lowest_mixture_of_other_formulas": [{"formula": "TaPt", "space_group": "P4/mmm", "share_of_atoms": 0.5, "formation_energy_eV_per_atom": -0.69, "structure_is_by_analogy": true}, {"formula": "TiPt", "space_group": "P2_1/m", "share_of_atoms": 0.5, "formation_energy_eV_per_atom": -1.005, "structure_is_by_analogy": true}], "energy_above_that_mixture_meV_per_atom": 48}, "notes_on_the_results": {"notes": ["The magnetic order is undecided, since the lowest states are too close to rank with confidence. Only some starts reach its moments, and DFT often gives such a metal moments that the real one lacks, so this one's may not be real."]}, "run_times": {"relaxation_and_ground_state": ["The learned potential PET-MAD, first guess at the structure, which DFT may not use (4 atoms): 10 s on 4 vCPUs (AMD EPYC).", "r²SCAN single point, 13 runs: from 4 s (4 atoms, 128 k-points, spin-polarised) to 17 s (8 atoms, 360 k-points, spin-polarised, light settings) on 4 vCPUs (Intel Xeon), summing to 1.7 min.", "r²SCAN single point (8 atoms, 1,728 k-points, spin-polarised): 18 s on 16 vCPUs (AMD EPYC).", "r²SCAN relaxation, 2 runs (4 atoms, 588 k-points, spin-polarised, 4 steps): 8 to 18 s each on 4 vCPUs (Intel Xeon).", "r²SCAN relaxation, 3 runs: from 7 s (4 atoms, 3,456 k-points, 6 steps) to 37 s (8 atoms, 1,728 k-points, spin-polarised, 4 steps) on 16 vCPUs, summing to 58 s.", "r²SCAN single point with band energies (8 atoms, 1,728 k-points, bands at 274 k-points, spin-polarised): 41 s on 16 vCPUs (Intel Xeon).", "r²SCAN single point with density of states (8 atoms, 200 k-points, 1,600-point k-mesh for the density of states, spin-polarised): 12 s on 16 vCPUs (Intel Xeon).", "r²SCAN+SOC single point with density of states (8 atoms, 200 k-points, 1,600-point k-mesh for the density of states): 43 s on 16 vCPUs (Intel Xeon).", "Together these used 55 vCPU-minutes."]}}